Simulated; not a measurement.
{"formula": "Pd6Au3In", "space_group": "P2_1/m", "property": "relaxed structure and formation energy", "method": {"name": "r²SCAN", "program": "dft", "known_error": "On alloys and other crystals with few anions or none in our tests, it missed measured formation enthalpies by 0.05 eV per atom and volumes by 1.5% on average. Its competing phases and elements may have used any of our builds. Put on one zero, their energies agreed within 0.13 meV per atom in nine of ten, but about one magnetic run in fifty ended in another state."}, "notes": ["A learned potential took the relaxation's first steps, and DFT finished it. No distortion of lower symmetry was looked for, except any that an order of spins or orbitals brings, so the crystal may be unstable against one.", "The values with spin–orbit coupling rest on a further run, with no atom moved. All the others leave it out.", "The hull is built from a list of measured and predicted phases of these elements, in the same method. Most of those were relaxed by a learned potential and then loosely by DFT, which in a few left the potential's cell as it was.", "In our tests the cohesive energies of 22 transition metals missed by 0.4 eV per atom on average, and a compound carries its elements' errors in proportion.", "The states at the Fermi level are averaged over about 0.1 eV.", "A label such as Pd1 counts that element's sites, in the structure's order.", "The formation energy is relative to fcc Pd (ferromagnetic in r²SCAN, unlike the real metal; the moments lower that metal by about 10 meV per Pd atom), fcc Au and tetragonal In.", "Our list of phases has no other structure of this formula, so none was compared."], "structure": {"cell": {"a": 8.665, "b": 4.112, "c": 9.077, "beta": 93.6}, "sites": [["Pd", "2e", 0.0476, 0.25, 0.3999], ["Pd", "2e", 0.261, 0.25, 0.0018], ["Pd", "2e", 0.3443, 0.25, 0.305], ["Pd", "2e", 0.4514, 0.25, 0.5977], ["Pd", "2e", 0.6394, 0.25, 0.1916], ["Pd", "2e", 0.8551, 0.25, 0.7988], ["Au", "2e", 0.1553, 0.25, 0.7007], ["Au", "2e", 0.7495, 0.25, 0.5006], ["Au", "2e", 0.9472, 0.25, 0.0988], ["In", "2e", 0.5611, 0.25, 0.8815]], "relaxed_in": "r²SCAN", "before_relaxation": {"source": "a calculated one from the Alexandria database", "space_group": "P2_1/m", "cell": {"a": 8.833, "b": 4.121, "c": 9.139, "beta": 92.75}, "sites": [["Pd", "2e", 0.0477, 0.25, 0.4006], ["Pd", "2e", 0.2597, 0.25, 0.0033], ["Pd", "2e", 0.3441, 0.25, 0.306], ["Pd", "2e", 0.4522, 0.25, 0.5978], ["Pd", "2e", 0.6389, 0.25, 0.1914], ["Pd", "2e", 0.8551, 0.25, 0.7975], ["Au", "2e", 0.1559, 0.25, 0.7017], ["Au", "2e", 0.7492, 0.25, 0.4992], ["Au", "2e", 0.9468, 0.25, 0.0985], ["In", "2e", 0.5612, 0.25, 0.8816]]}}, "values": {"formation_energy_eV_per_atom": -0.244, "energy_above_hull_meV_per_atom": 24, "cohesive_energy_eV_per_atom": 3.97, "band_gap_eV": 0.0, "states_at_fermi_level_per_eV_per_atom": 0.5, "unenhanced_sommerfeld_coefficient_mJ_per_K2_per_mol_of_atoms": 1.19, "density_g_per_cm3": 13.83, "volume_Å3_per_atom": 16.14, "magnetic_order": "none", "formation_energy_with_spin_orbit_eV_per_atom": -0.248, "band_gap_with_spin_orbit_eV": 0.0, "states_at_fermi_level_with_spin_orbit_per_eV_per_atom": 0.51, "dimensions_of_bonding": 3, "is_polar": false, "nearest_neighbours_Å": {"Pd–In": 2.69, "Pd–Pd": 2.76, "Pd–Au": 2.78}, "neighbours": {"Pd1": "5 Pd (1 at 2.76 and 4 at 2.90 Å) and 7 Au (1 at 2.79, 5 at 2.82 and 1 at 2.83 Å) [cuboctahedron]", "Pd2 and Pd5": "3 In at 2.74 to 2.88 Å, 5 Pd at 2.80 to 2.96 Å and 4 Au at 2.83 to 2.91 Å [cuboctahedron]", "Pd3": "8 Pd at 2.76 to 2.82 Å, 2 In at 2.82 Å and 2 Au at 2.86 Å [cuboctahedron]", "Pd4": "1 In at 2.69 Å, 7 Pd at 2.76 to 2.95 Å and 4 Au (1 at 2.78, 1 at 2.79 and 2 at 2.80 Å) [cuboctahedron]", "Pd6": "1 In at 2.70 Å, 5 Au (1 at 2.79 and 4 at 2.80 Å) and 6 Pd (2 at 2.81, 2 at 2.90 and 2 at 2.96 Å) [cuboctahedron]", "Au1 and Au3": "8 Pd at 2.79 to 2.91 Å and 4 Au at 2.90 to 2.92 Å [cuboctahedron]", "Au2": "10 Pd at 2.78 to 2.90 Å and 2 Au at 2.90 Å [cuboctahedron]", "In": "10 Pd at 2.69 to 2.88 Å and 2 In at 3.20 Å [cuboctahedron]"}, "shortest_distances_of_other_pairs_Å": {"Au–In": 3.78}, "lowest_mixture_of_other_formulas": [{"formula": "PdAu", "space_group": "I4_1/amd", "share_of_atoms": 0.6, "formation_energy_eV_per_atom": -0.111, "structure_is_from": "our own calculations"}, {"formula": "Pd3In", "space_group": "I4/mmm", "share_of_atoms": 0.4, "formation_energy_eV_per_atom": -0.503, "structure_is_from": "the Materials Project"}], "energy_above_that_mixture_meV_per_atom": 24}, "notes_on_the_results": {"notes": ["The relaxed crystal is itself among the listed phases, one from Alexandria.", "No lower state came from starting with parallel spins."]}, "run_times": {"relaxation_and_ground_state": ["The learned potential PET-MAD, first guess at the structure, which DFT may not use (20 atoms): 12 s on 4 vCPUs (Intel Xeon).", "r²SCAN single point, 5 runs (20 atoms): from 18 s (108 k-points, light settings) to 2.1 min (108 k-points, spin-polarised, light settings) on 4 vCPUs, summing to 6.0 min.", "r²SCAN relaxation (20 atoms, 126 k-points, 6 steps): 65 s on 4 vCPUs (Intel Xeon 6975P-C).", "r²SCAN single point with band energies (20 atoms, 150 k-points, bands at 222 k-points): 4 s on one H100 GPU.", "r²SCAN single point with density of states (20 atoms, 72 k-points, 576-point k-mesh for the density of states): 92 s on 4 vCPUs (Intel Xeon 6975P-C).", "r²SCAN+SOC single point with density of states (20 atoms, 72 k-points, 576-point k-mesh for the density of states): 93 s on 16 vCPUs (AMD EPYC).", "Together these used 60 vCPU-minutes and 4 s of an H100."]}}